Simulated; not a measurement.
{"formula": "Sr3Au2Zn2P4", "space_group": "P-3m1", "property": "band gap", "method": {"name": "HSE06, without phonons or spin–orbit coupling, but for the values that name the coupling", "program": "dft", "known_error": "In our tests HSE06 closed several narrow gaps, of up to 0.3 eV, and an optical one of 0.75 eV. A zero can also be false where the real crystal has a lower symmetry."}, "caution": "The crystal's structure or ground state is in some doubt; see the notes after the results.", "values": {"band_gap_eV": 0.0, "band_gap_with_spin_orbit_eV": 0.0}, "structure": {"cell": {"a": 4.255, "c": 15.543}, "sites": [["Sr", "1a", 0, 0, 0], ["Sr", "2c", 0, 0, 0.2773], ["Au", "2d", "1/3", "2/3", 0.1388], ["Zn", "2d", "1/3", "2/3", 0.5582], ["P", "2d", "1/3", "2/3", 0.3996], ["P", "2d", "1/3", "2/3", 0.8613]], "relaxed_in": "r²SCAN", "starting_structure": "a calculated one, made by putting other elements into a structure from the Materials Project or the Crystallography Open Database and relaxing it with the learned potential PET-OMat"}, "ground_state": {"method": "r²SCAN", "program": "dft", "energy_above_hull_meV_per_atom": 21, "band_gap_eV": 0.0, "band_gap_with_spin_orbit_eV": 0.0, "magnetic_order": "none"}, "notes_on_the_results": {"notes": ["The bands touch, cross or nearly do, so any gap is under 0.05 eV.", "The band edges aren't followed once the gap has closed, so how far the bands overlap or have crossed is unknown.", "When HSE06 is made self-consistent with spin–orbit coupling, any gap is still under 0.05 eV.", "The remaining notes are on the crystal's structure and ground state.", "The ground state's bands, in r²SCAN, touch or overlap only slightly, and that functional can close a real gap."]}, "run_times": {"this_property": ["HSE06 single point with band energies (11 atoms, 98 k-points, bands at 4 k-points): 45 s on 16 vCPUs (AMD EPYC).", "HSE06+SOC single point with band energies, 3 runs (11 atoms, 98 k-points): from 2.6 min (bands at 1 k-point) to 3.3 min (bands at 4 k-points) on 32 vCPUs (AMD EPYC), summing to 9.1 min.", "Together these used 5.1 vCPU-hours."]}}